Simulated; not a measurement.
{"formula": "NiIr3", "space_group": "Imm2", "property": "magnetic ground state among collinear orders", "method": {"name": "r²SCAN", "program": "dft", "known_error": "On metals of V to Ni other than oxides and halides in our tests, it told rightly whether a magnet has a net moment or is an antiferromagnet in 82 of 96, made strong magnets' net moments 14% too large on average, and gave moments to 13 of 22 that have no magnetic order. Its competing phases and elements may have used any of our builds. Put on one zero, their energies agreed within 0.13 meV per atom in nine of ten, but about one magnetic run in fifty ended in another state."}, "notes": ["The moments are spins alone, and a site's is that within a sphere whose radius is about 0.4 of its atom's shortest bond.", "A label such as Ir1 counts that element's sites, in the structure's order.", "The values with spin–orbit coupling rest on a further run, with no atom moved and the spins started along c. All the others leave it out.", "Moments that are too large can reverse the polarisation's sign, as they do in iron.", "In our tests r²SCAN made most magnetic metals' net moments too large, a few by over half. A weak moment can be several times too large, and even a large one may not be real."], "caution": "Some of these results are doubtful; see the notes after them.", "values": {"magnetic_order": "ferromagnetic", "kind_of_order_is_decided_in_this_method": true, "net_moment_μB_per_formula_unit": 1.93, "magnetisation_T": 0.42, "site_moments_μB": {"Ni": 1.02, "Ir1": 0.34, "Ir2": 0.32}, "spin_polarisation_at_fermi_level_percent": -34, "with_spin_orbit": {"sizes_of_spin_moments_μB": {"Ni": 0.98, "Ir": 0.31}, "net_spin_moment_μB_per_formula_unit": 1.86}, "without_it_on_the_same_k_points": {"sizes_of_spin_moments_μB": {"Ni": 1.02, "Ir": 0.33}, "net_spin_moment_μB_per_formula_unit": 1.93}, "list_of_orders": [{"order": "parallel spins", "energy_meV_per_magnetic_atom": 0}, {"order": "spins opposed in none of the Ni–Ni pairs at 2.71 Å and half at 4.66 Å (0.3 μB on only half of the Ir)", "energy_meV_per_magnetic_atom": 55}, {"order": "spins opposed in all of the Ni–Ni pairs at 2.71 Å and all at 4.66 Å (no moment on Ir)", "energy_meV_per_magnetic_atom": 68}, {"order": "spins opposed in half of the Ni–Ni pairs at 2.71 Å and none at 4.66 Å (0.3 μB on only half of the Ir)", "energy_meV_per_magnetic_atom": 69}]}, "structure": {"cell": {"a": 2.709, "b": 8.592, "c": 4.656}, "sites": [["Ni", "2a", 0, 0, 0], ["Ir", "2b", 0, 0.5, -0.0002], ["Ir", "4d", 0, 0.2506, 0.6671]], "relaxed_in": "r²SCAN", "starting_structure": "a calculated one from the Alexandria database"}, "ground_state": {"method": "r²SCAN", "program": "dft", "energy_above_hull_meV_per_atom": 50}, "notes_on_the_results": {"notes": ["By their coarse meshes of k-points, the list's energies can be several meV off.", "The polarisation is averaged over about 0.1 eV, and is negative since it favours the minority spin.", "Another structure of this formula, one from the Materials Project in space group I4/mmm, lies 31 meV per atom below the crystal.", "This is the lowest state found from 11 collinear starts. The list's distances and energies, per Ni, are from rougher runs with fewer k-points, on the structure relaxed from parallel spins. With the two compared states relaxed and with the full k-points, the best other state of short period (spins opposed in all of the pairs at 2.71 Å and all at 4.66 Å) lies 68 meV per Ni higher. An order that turns over less often, as with two layers up and two down, or unevenly, as with one spin in four, lies closer to parallel spins, at +55 meV per Ni in the rougher runs, but isn't counted as the best other state. The list leaves out further states, from +79 up."]}}